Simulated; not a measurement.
{"formula": "CrTeCl", "space_group": "P3m1", "property": "magnetic ordering temperature, exchange couplings and magnons", "method": {"name": "r²SCAN+rVV10 fit to collinear orders' energies, with a classical Monte Carlo", "program": "The DFT code and UppASD 6.0.2", "known_error": "On insulators in our tests, it came within a quarter of the measured ordering temperature for 8 of 17, and was mostly too high."}, "notes": ["The couplings are from the energies of collinear orders, with the relaxed crystal held. 22 runs were made, in cells of up to 24 atoms. The k-meshes have 36 to 128 points.", "The Curie–Weiss temperature is much rougher than an ordering temperature, and can have the wrong sign where couplings compete.", "A coupling's neighbours are the number of such pairs that an atom of its first site has, on average.", "With the same couplings, quantum spins S would have mean-field and Curie–Weiss temperatures (S + 1)/S times as large as these classical ones.", "For Cr, Mn, Fe and Ni, r²SCAN's couplings are about 1.2 to 2.2 times too strong (judging by Alaei et al., arXiv:2504.15764). Classical spins order too low, which partly hides that in the temperature.", "An element's sites are numbered as they come in the structure.", "The values leave out spin–orbit coupling.", "The remaining notes are on the crystal's structure and ground state.", "Without a U, the gap in r²SCAN+rVV10 of a compound with moments on an open d shell can be several times too narrow.", "With spin–orbit coupling a gap in r²SCAN+rVV10 is usually too narrow, so it needn't be nearer the real one than the gap without.", "r²SCAN+rVV10 can choose the wrong magnetic order, or give one to a crystal that really has none."], "caution": "Some of these results are doubtful; see the notes after them.", "structure": {"cell": {"a": 3.694, "c": 12.424}, "sites": [["Cr", "1a", 0, 0, 0], ["Cr", "1b", "1/3", "2/3", 0.458], ["Te", "1a", 0, 0, 0.5865], ["Te", "1c", "2/3", "1/3", 0.8713], ["Cl", "1b", "1/3", "2/3", 0.1092], ["Cl", "1c", "2/3", "1/3", 0.3486]], "relaxed_in": "r²SCAN+rVV10", "starting_structure": "a calculated one from the Alexandria database"}, "values": {"neel_temperature_K": 48, "mean_field_temperature_K": 335, "curie_weiss_temperature_K": 323, "model_keeps_the_order": true, "magnon_bandwidth_meV": 101, "mean_spins_with_what_they_induce_μB": {"Cr2": 3.0, "Cr1": 3.0}, "chief_couplings": [{"pair": "Cr2–Cr2", "distance_Å": 3.69, "neighbours": 6, "J_meV": 19.0}, {"pair": "Cr2–Cr2", "distance_Å": 7.39, "neighbours": 6, "J_meV": -4.5}, {"pair": "Cr1–Cr1", "distance_Å": 3.69, "neighbours": 6, "J_meV": 16.9}, {"pair": "Cr1–Cr1", "distance_Å": 6.4, "neighbours": 6, "J_meV": 1.8}, {"pair": "Cr1–Cr1", "distance_Å": 7.39, "neighbours": 6, "J_meV": -5.4}]}, "ground_state": {"method": "r²SCAN+rVV10", "program": "dft", "energy_above_hull_meV_per_atom": 14, "magnetic_order": "antiferromagnetic"}, "notes_on_the_results": {"notes": ["They are fitted to E = −Σ J e·e over pairs of unit vectors, so a positive J favours parallel spins. There are 9 couplings, out to 7.4 Å, which take in those of longer bonds. Of the couplings, 4 are too small to tell from none, and taken as none. The fit misses the energies by 1.1 meV per spin, where those energies span 78 meV per spin. So large a misfit could hide weak couplings that matter, so the results are rough.", "All of one atom's couplings add up to: Cr2 +86.5, Cr1 +80.2 meV.", "In the model this order is stable against every small turn, so no spiral, canting or other order lies lower.", "In one direction its order has next to no stiffness, since its layers or chains are hardly coupled or since couplings cancel, and a lone layer or chain of such spins never quite orders. So the Monte Carlo's figure is only an estimate: the temperature at which the order spreads across the finite sample that was simulated, or across one of its layers. Whether and where the real crystal orders would depend on its anisotropy and on quantum fluctuations, which are left out.", "The magnons are from linear spin-wave theory without anisotropy, and the long waves depend too much on distant couplings to be settled.", "The remaining notes are on the crystal's structure and ground state.", "The crystal's relaxation began in space group Cm with 6 atoms in the primitive cell, and ended within 0.03 Å of the higher symmetry of space group P3m1."]}, "run_times": {"this_property": ["r²SCAN+rVV10 single point, 20 runs (spin-polarised): from 6 s (12 atoms, 64 k-points) to 54 s (24 atoms, 36 k-points) on 16 vCPUs, summing to 7.6 min.", "r²SCAN+rVV10 single point, 2 runs (6 atoms, 128 k-points, spin-polarised): 33 to 34 s each on 4 vCPUs (Intel Xeon).", "UppASD, classical Heisenberg Monte Carlo temperature scan with the model's ground state and spin waves (4 spins and 30 couplings per cell, supercells of some thousands of spins): 53 s on 16 vCPUs (AMD EPYC).", "Together these used 2.3 vCPU-hours."]}}